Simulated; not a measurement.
{"film": "amorphous In–Sb oxide (In:Sb = 5:1)", "atoms_in_a_cell": {"In": 50, "Sb": 10, "O": 100}, "method": "Plane-wave PAW calculations in our DFT code, on periodic amorphous cells of 52 to 72 metal atoms, which a learned potential quenched and r²SCAN relaxed. The other methods are single points there, and the nuclei are at rest. DD-PBE0 has 1/ε∞ of exact exchange, and HISS is a double range-separated hybrid. DD-RSH-CAM has Thomas and Fermi's range here, counting any filled outer d shells, which isn't fitted to ε(q) as the published method's is. In the gaps that share is 0.25 and that range 1.27 Å⁻¹, while for ε∞ DD-PBE0's share is 1.11 over r²SCAN's ε∞ of the cell. The structures are from the one k-point (¼, ¼, ¼), and the levels and masses from a 2×2×2 mesh that includes Γ. Permittivities are by perturbation theory, with the field on a shifted 2×2×2 mesh in r²SCAN, and at that one k-point in DD-PBE0, which lowered a hybrid's ε∞ by 1% in a cell of InGaZnO₄. The middle of the smooth cutoff is at 540 eV, or 510 in the hybrids and 570 in TASK, and the ageing's trials were at 330.", "film's_making": "The film is modelled by 6 cubic and periodic cells of 160 atoms, with no surface and no hydrogen of their own. They're fully oxidised (In at +3, Sb at +5), so no cation dopes them, and they have no carriers. A learned potential cooled each from a melt, at 30 K/ps from 1,900 to 700 K, at no pressure. Its cations began mixed at random, and cells so small can't show whether they would separate. 4 more of this film's cells were dropped for an O–O bond. r²SCAN relaxed the cells to zero pressure, though a cube keeps a shear stress, mostly of 1 to 2 GPa, and aged them: it put a vacancy (neutral, and +2) or a proton at each O, or a hydride beside each metal atom, relaxed, undid that and relaxed again, and kept forms that were over 0.04 eV lower with no O–O or metal–metal bond. A wider search can still find lower ones. A sputtered or ALD film isn't made so, and its structure may differ.", "definitions": "The gap is from the highest filled level to the lowest empty one. The former is a localised tail state, so it isn't a Tauc gap. An edge's zero is the electrostatic potential within 0.5 Å of the O nuclei, less the free atom's, as a mean. It depends on the PAW datasets, so only changes between films in one method mean anything. Those aren't band offsets, since the zero moves with O's neighbours, as a core level does. The mass is the mean of three at the conduction band's minimum, with no carriers. The ions' part is harmonic and at fixed strain, and one soft mode can raise it greatly, so a film's is its cells' median. A metal atom is bonded to each O within 2.65 Å for In and 2.55 Å for Sb. The number of atoms that a state is spread over is the inverse of the sum of their shares' squares. Bragg strength is the mean of the three largest |⟨exp(ik·r)⟩|², and crystal-like atoms are counted by Steinhardt's q₆, each for the more ordered of the cations and the anions. A cell that passed 0.35 or 25% was dropped.", "known_errors": "The following tests are of the same methods in amorphous In–Ga–Zn oxides, and not in this film. In one cell of InGaZnO₄, Γ alone gave gaps within 0.05 eV (1.1%) of this mesh's in r²SCAN, TASK, HSE06, PBE0, DD-RSH-CAM and G₀W₀, and finer meshes raised r²SCAN's ε∞ by 0.4%. G₀W₀'s gap there, at Γ, was 21% wider from HSE06 than from r²SCAN. Before any ageing, eight cells of InGaZnO₄ that were three times as large had mean gaps at Γ 11 ± 4% narrower in r²SCAN and 7 ± 2% in HSE06 than eight of 168 atoms (with standard errors). So the gap isn't converged in size, probably since a larger cell holds a deeper tail state. In r²SCAN those cells were 1.3 ± 0.8% denser, and their mean bonds 0.1 to 0.2% longer. For ten cells drawn at random across the films, r²SCAN in VASP (at 600 eV, with its own PAW datasets) gave gaps at Γ 1.2 to 2.7% narrower than our DFT code's, and pressures of 0.8 to 1.1 GPa, which our DFT code's stiffnesses turn into 0.8 to 1.2% more volume. With harder datasets, at 750 eV and Γ alone, one of them had −0.6 GPa.", "lab_check": "Measured amorphous oxides with Sn, Si or Mg were compared with the nearest of our films, or with a mean of two. Films with W, Al, Hf or any other added cation weren't checked, nor were any masses, edges or permittivities. Four densities, of In–Si and In–Sn oxides, were 7.2% off in r²SCAN (root mean square), and their changes by 60% of the measured ones, which misses our bars of 5 and 50%. In–Si's three were 5 to 9% too high and In–Sn's 4% too low, but they were measured in different ways. With no bar set, ours were 16 and 21% denser than an ALD Sn–Zn oxide and SnO₂ from solution. The peaks of nine In–O, Sn–O and Zn–O bond lengths were 0.8% off (root mean square), within our bar of 2%. Against six measured gaps of oxides with Sn or Mg, HSE06's were 17 to 45% too narrow (31% on average), which misses our bar of 15%, r²SCAN's 63% and TASK's 36%, while DD-RSH-CAM's were on average 18% too wide. HISS's and DD-PBE0's were 12 and 15% off, either way (root mean squares). No method gave the changes from film to film better than guessing none, though the papers' ways of reading a gap differ by about as much as their films do. A measured gap is an extrapolated onset, which leaves out the tail states that set these.", "cell": 5, "structure_in_r²SCAN": {"cube's_side_Å": 12.7472, "positions_Å": ["In 10.023 0.992 7.570", "In 2.427 0.465 4.530", "In 11.388 10.254 3.183", "In 7.946 4.641 3.097", "In 8.239 1.426 4.977", "In 4.380 5.769 1.742", "In 3.123 6.222 11.546", "In 3.099 12.480 11.422", "In 11.302 3.876 9.751", "In 11.734 3.955 3.463", "In 4.770 9.311 12.556", "In 5.286 11.965 5.205", "In 8.056 10.165 10.915", "In 3.024 2.758 0.388", "In 10.601 7.059 2.532", "In 0.979 12.024 1.328", "In 3.536 7.064 5.276", "In 8.433 7.431 4.958", "In 7.617 7.485 0.998", "In 5.590 9.022 3.035", "In 9.104 2.034 1.627", "In 9.292 6.953 8.542", "In 4.915 2.151 6.592", "In 12.336 7.024 10.014", "In 4.603 10.340 9.223", "In 9.465 5.126 12.078", "In 6.288 3.799 12.526", "In 1.139 10.146 10.688", "In 12.194 2.256 12.746", "In 6.659 7.053 10.649", "In 1.678 8.736 7.862", "In 9.948 4.500 6.187", "In 7.843 11.169 2.244", "In 12.604 0.700 9.521", "In 0.294 2.479 6.561", "In 12.411 11.347 6.449", "In 11.503 7.941 5.705", "In 9.229 10.647 5.452", "In 6.098 8.950 6.623", "In 2.044 3.548 9.652", "In 9.114 1.320 10.973", "In 7.257 12.175 8.191", "In 2.569 12.404 7.819", "In 4.336 11.865 2.089", "In 1.955 8.740 1.326", "In 10.873 8.720 12.495", "In 2.710 3.883 4.276", "In 10.966 12.008 12.344", "In 7.632 3.068 8.834", "In 1.139 6.348 3.389", "Sb 0.826 5.543 7.149", "Sb 10.951 10.209 8.827", "Sb 4.788 1.710 9.801", "Sb 6.614 0.450 12.726", "Sb 5.306 2.553 2.926", "Sb 4.271 6.516 8.640", "Sb 0.136 5.390 0.201", "Sb 6.735 5.469 6.971", "Sb 11.627 0.755 3.425", "Sb 1.851 9.950 4.452", "O 7.756 0.342 1.573", "O 11.684 10.193 10.777", "O 1.259 5.396 11.337", "O 7.405 7.316 7.065", "O 7.420 5.462 5.141", "O 8.780 4.055 1.168", "O 10.135 8.583 4.246", "O 0.269 2.614 10.399", "O 10.234 1.304 0.035", "O 6.034 1.220 8.378", "O 8.484 1.089 8.958", "O 3.473 5.100 9.741", "O 1.163 10.192 0.052", "O 11.530 12.051 1.938", "O 3.793 0.338 6.242", "O 11.855 2.114 4.829", "O 12.743 5.312 8.928", "O 3.493 7.624 0.264", "O 0.112 0.301 12.493", "O 6.370 0.935 5.583", "O 9.654 1.117 3.474", "O 11.466 12.038 4.732", "O 4.559 7.368 10.457", "O 2.209 8.244 3.428", "O 4.787 5.952 6.734", "O 8.221 8.096 9.915", "O 3.648 10.388 11.169", "O 3.675 2.506 8.442", "O 0.113 10.172 8.232", "O 0.822 0.686 7.603", "O 0.866 0.546 3.099", "O 5.793 11.538 0.588", "O 8.479 4.934 7.883", "O 9.148 10.738 9.178", "O 1.866 5.722 5.492", "O 4.447 0.797 3.406", "O 4.734 8.387 8.112", "O 4.747 3.260 4.701", "O 3.509 3.185 2.348", "O 11.274 12.127 8.058", "O 3.999 9.787 1.702", "O 9.537 7.106 0.301", "O 2.559 8.872 5.919", "O 0.956 4.293 3.289", "O 6.511 10.822 9.642", "O 3.927 12.677 9.406", "O 2.904 0.124 0.744", "O 1.339 8.227 9.954", "O 2.040 2.289 5.370", "O 9.429 11.078 3.470", "O 12.140 7.099 12.085", "O 4.191 4.645 12.687", "O 8.679 12.418 6.468", "O 6.322 3.611 7.227", "O 9.950 6.664 6.449", "O 2.494 6.734 7.851", "O 1.320 6.561 1.274", "O 7.649 9.344 5.306", "O 1.634 3.847 7.587", "O 11.971 6.583 4.094", "O 9.245 3.367 10.362", "O 1.026 10.426 2.720", "O 11.538 8.764 1.726", "O 11.534 2.276 2.115", "O 7.278 5.641 12.090", "O 3.376 11.185 4.005", "O 10.850 0.248 10.489", "O 5.207 0.591 11.391", "O 10.639 9.843 6.801", "O 6.696 8.731 12.053", "O 9.582 10.361 12.521", "O 1.041 3.557 0.516", "O 3.402 5.818 3.526", "O 10.906 8.266 9.033", "O 9.115 2.571 6.483", "O 7.437 9.231 2.060", "O 3.151 2.181 11.084", "O 7.270 2.526 3.357", "O 11.588 5.345 1.670", "O 2.781 10.426 8.350", "O 7.917 12.338 11.554", "O 0.136 7.358 7.129", "O 1.569 11.539 5.694", "O 7.583 2.127 12.361", "O 8.531 6.669 2.909", "O 5.988 4.325 2.082", "O 5.754 7.245 1.869", "O 6.119 5.834 8.914", "O 5.802 10.986 7.019", "O 6.013 11.135 3.439", "O 5.175 8.229 4.870", "O 12.705 9.570 4.948", "O 11.470 2.379 8.176", "O 6.021 3.137 10.370", "O 11.455 4.221 12.022", "O 10.338 5.823 10.099", "O 5.387 1.879 0.991", "O 9.813 4.329 4.111", "O 12.110 4.515 6.260", "O 1.400 12.154 10.194"], "greatest_shear_stress_from_being_held_cubic_GPa": 1.7}, "network_in_r²SCAN": {"percent_of_atoms_by_their_number_of_bonds": {"In": {"4": 2, "5": 32, "6": 62, "7": 4}, "Sb": {"6": 100}, "O": {"3": 57, "4": 42, "5": 1}}, "bonds'_quartiles_Å": {"In–O": [2.11, 2.165, 2.26], "Sb–O": [1.964, 1.992, 2.038]}, "percent_of_linked_polyhedra_that_share": {"a corner": 71, "an edge": 27, "a face": 2}, "radius_of_a_cell's_widest_void_to_the_nuclei_Å": 2.3, "Bragg_strength": 0.23, "percent_of_crystal-like_atoms": 3, "mean_Bader_charges_e": {"In": 1.95, "Sb": 3.04, "O": -1.28}}, "edge_states_in_HSE06": {"highest_filled": {"atoms_that_it_is_spread_over": 4, "percent_on": {"In": 4, "Sb": 0, "O": 96}}, "lowest_empty": {"atoms_that_it_is_spread_over": 144, "percent_on": {"In": 40, "Sb": 7, "O": 53}}}, "warnings_on_these_values": ["permittivities: soft_polar_mode", "DD-PBE0's ε∞: coarse_field_mesh"], "values": {"gap, in eV": {"r²SCAN": 0.83, "TASK": 1.67, "HSE06": 1.83, "HISS": 2.81, "DD-PBE0": 2.52, "DD-RSH-CAM": 3.3}, "valence edge against a reference at the O atoms, in eV": {"r²SCAN": -10.12, "TASK": -10.63, "HSE06": -10.88, "HISS": -11.95, "DD-PBE0": -11.29, "DD-RSH-CAM": -12.08}, "conduction edge against a reference at the O atoms, in eV": {"r²SCAN": -9.29, "TASK": -8.96, "HSE06": -9.05, "HISS": -9.14, "DD-PBE0": -8.78, "DD-RSH-CAM": -8.79}, "electron's effective mass, in m₀": {"r²SCAN": 0.192, "TASK": 0.239, "HSE06": 0.214}, "optical permittivity ε∞": {"r²SCAN": 4.52, "DD-PBE0": 4.09}, "ions' part of the static permittivity": {"r²SCAN": 15.0}, "density, in g/cm³": {"r²SCAN": 6.86}, "mean In–O bond, in Å": {"r²SCAN": 2.199}, "mean Sb–O bond, in Å": {"r²SCAN": 2.004}, "mean number of bonds of In": {"r²SCAN": 5.68}, "mean number of bonds of Sb": {"r²SCAN": 6.0}, "mean number of bonds of O": {"r²SCAN": 3.44}}, "ageing_in_r²SCAN": {"trials": 685, "distinct_lower_forms_found,_summed_over_their_rounds": 14, "lower_forms_taken": 1, "each_cell's_fall_in_energy_eV": [0.27], "like_trials_afterwards_at_random_sites": 24, "falls_of_over_0.04_eV_in_those": []}, "note_on_the_runs": "A run of the ageing, or of its test, holds up to about 50 relaxations, of which only the longest gives the steps and atoms below. A figure in a warning there is one run's.", "run_times": ["anneals by molecular dynamics, and relaxations with a learned potential, and not DFT, 7 runs (160 atoms): 101 to 213 s each on one shared H100.", "r²SCAN relaxation of the atoms and the volume, in our DFT code, 2 runs (160 atoms): 25 to 173 s each on 16 vCPUs (AMD EPYC, Intel Xeon).", "rough r²SCAN relaxations that age the cell, in our DFT code, 229 runs (159 to 161 atoms): 234 to 1,901 s each on 8 vCPUs (AMD EPYC, Intel Xeon).", "r²SCAN relaxations of the ageing's lower forms, in our DFT code (160 atoms): 206 s on 16 vCPUs (Intel Xeon).", "permittivities by perturbation theory, in r²SCAN and then DD-PBE0, in our DFT code (160 atoms): 76 s on one H100.", "single points in r²SCAN, TASK, HSE06, HISS, DD-PBE0, DD-RSH-CAM, with the search for lower states, in our DFT code (160 atoms): 187 s on one H100.", "effective masses by perturbation theory, in r²SCAN, TASK and HSE06, in our DFT code (160 atoms): 28 s on one H100.", "r²SCAN relaxations that test the cell's ageing, in our DFT code (161 atoms): 1,705 s on 16 vCPUs (AMD EPYC)."]}